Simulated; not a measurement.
{"material": "amorphous Zr₅₉Y₃₅Ti₆ oxide", "nominal_atomic_percent": {"O": 64.6, "Ti": 2.12, "Y": 12.39, "Zr": 20.88}, "how_its_cells_were_made": "The learned potential PET-MAD-S 1.6 cooled 6 melts of about 97 atoms (starting temperature 3600 to 4500 K) at 85 to 300 K/ps, with its pressure corrected to DFT's, to 45% of their starting temperature, and then to 300 K in a few ps. VASP, in r²SCAN+rVV10 without spin, then relaxed each glass's atoms and volume at 0 K. Springs kept the hot anions from pairing. So fast a quench leaves more disorder than a real glass has, and the composition may really crystallise or unmix.", "remarks": ["Some of these results are doubtful; see the notes after them."], "cells": 5, "density": {"method": "The volume that VASP's r²SCAN+rVV10 gave after the learned potential's quench.", "known_error": "It was 4% from the measured density (root mean square) in 45 oxide glasses and dense films.", "g_per_cm3": 5.33}, "thermal_conductivity": {"method": "Calculated by the harmonic theory of Allen and Feldman, in r²SCAN+rVV10 without spin, by our plane-wave PAW DFT code. That relaxed each cell's atoms again at its volume, to 0.003 eV/Å, and found its force constants by perturbation theory, at 500 eV and Γ. They were interpolated to 4×4×4 wavevectors, with the long-ranged forces of the Born charges. A mode's diffusivity sums its couplings to the others by the heat flux, and we gave that sum's delta function a Gaussian's standard deviation of 1.1 to 1.2 meV, which is four spacings of the lower half of the modes. The modes have Bose–Einstein statistics, and the structure is frozen at every temperature. Anharmonicity, the long free paths of sound waves, any electrons' heat and a film's interfaces are left out.", "known_error": "It usually reads low, and it failed its check on films. For about 55 bulk oxide glasses at room temperature, it gave a median 0.8 of the measured value, and 0.65 to 1.1 for eight in ten. About a quarter of those were measured as diffusivities, which we multiplied by our own heat capacities. For 19 oxide and nitride films the median was 0.8 too, but that range was 0.5 to 1.6, and it predicted the changes between one laboratory's films no better than assuming none. In–Zn and In–Ga–Zn oxides read 0.45 to 0.75, and no oxide of Hf or Zr could be checked. Other temperatures are nearly unchecked, and the cold values can be much lower still, as Si₃N₄'s was at 100 K.", "numerical_tests": "In tests on three to fourteen oxide cells each, other k-points, a higher cutoff or HSE06 moved the value at 300 K by under 2%. Twice the atoms moved Al₂O₃'s by 2%, and SiO₂'s by −1 ± 8%. VASP's force constants, with our own sum, agreed within 3% in two cells.", "at_300_k_w_per_m_k": 1.01, "its_standard_error_over_the_cells": 0.02, "by_cell_at_300_k_w_per_m_k": {"1": 0.979, "2": 0.991, "3": 1.02, "4": 0.975, "5": 1.08}, "thermal_diffusivity_at_300_k_mm2_per_s": 0.407, "by_temperature_w_per_m_k": {"100 K": 0.497, "150 K": 0.702, "200 K": 0.845, "250 K": 0.942, "300 K": 1.01, "400 K": 1.09, "500 K": 1.13, "600 K": 1.16}}, "minimum_thermal_conductivity": {"method": "Cahill and Pohl's formula, for comparison, with the speeds of sound from Voigt's averages of VASP's r²SCAN+rVV10 elastic constants. For those a learned potential proposed how the ions follow a strain.", "known_error": "For about 75 oxides and nitrides, the value at 300 K was a median 1.0 times the measured one, and 0.7 to 1.6 for eight in ten. Such cells' Young's moduli average about a fifth under the measured ones, so the speeds are probably a tenth low.", "longitudinal_and_transverse_speeds_km_per_s": [5.84, 3.09], "at_300_k_w_per_m_k": 1.0, "at_high_temperature_w_per_m_k": 1.2}, "thermodynamics": {"method": "Our harmonic sums over the same r²SCAN+rVV10 modes of our DFT code, at constant volume.", "known_error": "They weren't checked against measurements. They leave out anharmonicity, expansion, the glass transition and the configurational entropy.", "heat_capacity_j_per_g_k": {"100 K": 0.183, "150 K": 0.288, "200 K": 0.367, "250 K": 0.424, "300 K": 0.465, "400 K": 0.515, "500 K": 0.543, "600 K": 0.559}, "vibrational_entropy_at_300_k_j_per_k_and_mole_of_atoms": 19.5, "zero_point_energy_mev_per_atom": 65.7}, "vibrations": {"method": "Our sums over the same harmonic r²SCAN+rVV10 modes and Allen–Feldman diffusivities of our DFT code, with the cells pooled. A participation ratio is 1 where all atoms share a mode's energy equally.", "known_error": "They weren't checked against measurements. In four cells of various glasses, VASP's wavenumbers agreed within about 5 cm⁻¹ (root mean square). So small a cell describes the lowest band poorly, and overstates a localised mode's participation ratio.", "columns": ["per cent of the modes", "their mean diffusivity in mm²/s", "per cent of the conductivity at 300 K", "their mean participation ratio at Γ", "per cent of the infrared intensity at Γ, by the Born charges of every cell"], "by_wavenumber_per_cm": {"0 to 50": [1.1, 1.218, 4.3, 0.2, 0.1], "50 to 100": [5.5, 0.645, 11.2, 0.28, 0.8], "100 to 150": [9.3, 0.532, 15.2, 0.31, 1.9], "150 to 200": [9.7, 0.5, 14.6, 0.37, 3.7], "200 to 250": [9.5, 0.433, 11.8, 0.42, 9.2], "250 to 300": [9.3, 0.354, 9.1, 0.45, 10.4], "300 to 350": [8.5, 0.315, 7.0, 0.44, 15.9], "350 to 400": [8.3, 0.317, 6.4, 0.41, 17.7], "400 to 450": [8.1, 0.322, 5.9, 0.38, 11.8], "450 to 500": [7.6, 0.292, 4.6, 0.35, 9.0], "500 to 550": [6.5, 0.285, 3.6, 0.33, 6.8], "550 to 600": [4.8, 0.271, 2.3, 0.3, 5.0], "600 to 650": [3.3, 0.27, 1.4, 0.29, 2.7], "650 to 700": [3.2, 0.283, 1.3, 0.25, 1.4], "700 to 750": [3.0, 0.222, 0.9, 0.19, 1.6], "750 to 800": [1.7, 0.164, 0.3, 0.1, 1.1], "800 to 850": [0.4, 0.061, 0.0, 0.04, 0.3], "850 to 900": [0.1, 0.045, 0.0, 0.02, 0.3]}}, "dielectric_response": {"method": "Perturbation theory in r²SCAN+rVV10 by our DFT code, on a shifted 2×2×2 mesh, with the ions' part from the harmonic modes at Γ. One soft mode can dominate that part in a cell, so these are medians over every cell.", "known_error": "These weren't themselves checked against measurements. In 356 oxide cells both constants were a median 2% above those of a method in VASP, whose static constant erred by about 25% against measured oxides. That one was 1.6 to 1.8 times too high for five of nine films with much La or Zr, and only 0.4 to 0.6 of the four highest measured constants, those of Nb₂O₅, SrTa₂O₆, LaLuO₃ and a bismuth borate.", "electronic_dielectric_constant": 4.43, "static_dielectric_constant": 23.5, "mean_born_charges_e": {"O": -2.53, "Ti": 4.6, "Y": 3.93, "Zr": 5.03}}, "notes_on_the_results": {"remarks": ["2 of the 6 melts showed Bragg peaks at first, and ended amorphous only when cooled again, faster.", "1 of the 6 melts ended with crystallites or stacked layers, and is left out."]}, "run_times": ["r²SCAN+rVV10 relaxation, perturbation theory with a field and Allen–Feldman sums in our DFT code, 5 runs (96 to 99 atoms): 437 to 743 s each on 16 vCPUs (AMD EPYC)."]}